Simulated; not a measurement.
{"material": "Zr₂Ga on GaN(10-10)", "family": "contacts to nitride semiconductors", "design": {"semiconductor": "GaN", "face": "(10-10)", "contact": "Zr2Ga"}, "name": "Zr₂Ga on GaN(10-10)", "semiconductor": "GaN", "semiconductor_face": "(10-10)", "contact": "Zr2Ga", "contact_structure": "relaxed from COD 1524521", "contact_space_group": "I4/mcm", "spin": "none, so any magnetic order is left out", "terminating_element": null, "segregated_element": null, "method": "Periodic cells of alternating semiconductor and contact, each with two interfaces and its own orientation of the contact, which takes the strain. The learned potential PET-MAD chose each cell's endings and arrangement. Our DFT code then relaxed all but the semiconductor's middle in r²SCAN (PAW, 480 eV). A barrier joins r²SCAN's Fermi level to the bulk's HSE06 band edges through the electrostatic potential in that middle, with spin–orbit coupling in the valence edge. It and the interface energy are means of the cell's two interfaces. The interface energy is against the bulk semiconductor and the strained contact, whose strain energy is the learned potential's, at the chemical potentials given, which are in the middle of any range that is left free, and against the pure element for any added atoms. That with no reservoir has each cell at the potentials that favour it least, of those that the two crystals allow. A relaxation has settled once its forces are under 0.12 eV/Å and the next step promises under 0.03 eV, or once they are under 0.35 eV/Å and two steps have gained under 0.03 eV.", "check_against_measurements": {"summary": "This method failed its comparison with measurements on such contacts. Against published electron barriers of 13 contacts on GaN and AlN, it was 1.16 eV off (root mean square), though studies of n-type and p-type layers differ by more than that among themselves. Within one study, the difference between two contacts was 1.00 eV off, which is worse than the 0.42 eV of predicting none. AlGaN₂, BN, most compounds and interface energies are unchecked. That comparison came before the search was made to favour stoichiometric faces, and a rerun of most of its cases was still worse than predicting none. The calculated gaps of GaN and AlN are 3.15 and 5.61 eV, against a measured 3.43 (Liu et al., MRS Proceedings) and 6.02 (Physical Review B 82, 075208, 2010). So these values are this method's, and aren't known to be a real contact's.", "properties": {}}, "notes": ["every interface is clean and at 0 K; the search lets the outer 3 to 4 Å of each crystal mix, which for a reactive metal can take up most or all of the contact, as that may be only 11 Å thick", "the search is short and can miss the lowest arrangement, and the barriers have no image lowering or band bending", "the k-mesh is shifted to leave out the zone's centre, so states at a band's very edge aren't sampled; a negative barrier means that the Fermi level lies in the band, and its size is rough", "VASP supplied the band edges' small steps from the k-mesh to the true extrema, and the spin–orbit shift", "in choosing the cells, any more or less N than a stoichiometric face has was priced at whichever end of the semiconductor's range of chemical potentials favours it least"], "caution": "Some of these results are doubtful; see the notes after them.", "electron_barrier_eV": 0.93, "hole_barrier_eV": 2.22, "hse06_band_gap_eV": 3.15, "interface_energy_J_per_m2": -0.31, "interface_energy_with_no_reservoir_J_per_m2": 0.11, "values_are": "means over the cells", "cells_without_a_result": 0, "barrier_standard_error_eV": 0.16, "barrier_standard_error_is": "from the 0.27 eV by which such a contact's cells usually scatter", "chemical_potentials_against_the_elements_eV": {"Ga": -0.65, "N": -0.65, "Zr": -0.48}, "cells": [{"contact_face": "(110)", "contact_strains_percent": [1.5, -5.0], "area_angstrom2": 49.7, "formula": "Ga53N49Zr24", "electron_barrier_eV": 0.9, "hole_barrier_eV": 2.25, "interface_energy_J_per_m2": -0.79, "rough_electron_barriers_at_the_semiconductors_upper_and_lower_faces_from_the_field_in_its_middle_eV": [0.74, 1.06], "k_mesh": [6, 4, 1], "largest_force_eV_per_angstrom": 0.106, "relaxation_settled": true, "thickest_mixed_layer_angstrom": 1.6, "contact_atoms": 32, "contact_atoms_over_3.6_angstrom_from_the_semiconductors": 16, "structure_from_the_learned_potential": {"lattice_angstrom": [[0.0, 5.194, 0.0], [-9.565, 0.0, 0.0], [-1.831, -0.354, 34.975]], "species": ["Zr", "Zr", "Zr", "Zr", "Zr", "Zr", "Zr", "Zr", "N", "N", "N", "Ga", "Ga", "Zr", "Zr", "Ga", "N", "Ga", "N", "Ga", "N", "Ga", "N", "N", "N", "Ga", "Ga", "Ga", "N", "Ga", "N", "Ga", "N", "Ga", "N", "Ga", "N", "Ga", "N", "Ga", "N", "Ga", "N", "Ga", "N", "Ga", "N", "Ga", "N", "Ga", "N", "Ga", "N", "Ga", "N", "Ga", "N", "Ga", "N", "Ga", "N", "Ga", "N", "Ga", "N", "Ga", "N", "Ga", "N", "Ga", "N", "Ga", "N", "Ga", "N", "Ga", "Ga", "Ga", "N", "N", "N", "N", "N", "Ga", "Ga", "Ga", "N", "Ga", "Ga", "N", "N", "Ga", "N", "Ga", "N", "Ga", "N", "Ga", "N", "N", "Ga", "N", "N", "Zr", "Zr", "N", "Zr", "Zr", "Zr", "Zr", "Ga", "Ga", "Ga", "Ga", "Zr", "Zr", "Zr", "Zr", "Zr", "Zr", "Zr", "Zr", "Ga", "Ga", "Ga", "Ga"], "cartesian_positions_angstrom": [[-4.576, 3.402, -13.886], [-9.375, 0.83, -13.824], [-2.992, 0.769, -12.512], [-6.105, 0.942, -12.452], [-1.385, 3.396, -12.297], [-7.804, 3.48, -12.216], [-4.477, 3.127, -10.858], [-0.193, 0.732, -10.74], [-2.414, 2.048, -10.706], [-6.484, 2.269, -10.693], [-9.397, 3.353, -10.626], [-6.948, 0.466, -9.854], [-3.048, 0.321, -9.825], [-7.728, 3.167, -9.171], [-1.448, 3.26, -9.11], [-0.016, 0.138, -7.483], [-9.541, 3.242, -7.465], [-6.407, 5.226, -7.392], [-3.078, 3.223, -7.429], [-3.172, 5.204, -7.364], [-6.448, 3.232, -7.363], [-4.764, 2.617, -6.556], [-4.791, 0.64, -6.503], [-8.01, 0.648, -6.428], [-1.583, 0.646, -6.408], [-7.989, 2.584, -6.354], [-1.591, 2.574, -6.347], [-4.785, -0.002, -4.617], [-4.776, 3.226, -4.662], [-1.588, 0.004, -4.574], [-1.583, 3.251, -4.579], [-7.978, 0.005, -4.587], [-7.983, 3.25, -4.577], [-6.377, 2.599, -3.682], [-6.377, 0.642, -3.682], [-3.188, 2.599, -3.682], [-3.188, 0.642, -3.682], [0.0, 2.599, -3.682], [0.0, 0.642, -3.682], [-3.188, 0.002, -1.841], [-3.188, 3.239, -1.841], [0.0, 0.002, -1.841], [0.0, 3.239, -1.841], [-6.377, 0.002, -1.841], [-6.377, 3.239, -1.841], [-4.783, 2.599, -0.92], [-4.783, 0.642, -0.92], [-1.594, 2.599, -0.92], [-1.594, 0.642, -0.92], [-7.971, 2.599, -0.92], [-7.971, 0.642, -0.92], [-1.594, 0.002, 0.92], [-1.594, 3.239, 0.92], [-7.971, 0.002, 0.92], [-7.971, 3.239, 0.92], [-4.783, 0.002, 0.92], [-4.783, 3.239, 0.92], [-3.188, 2.599, 1.841], [-3.188, 0.642, 1.841], [0.0, 2.599, 1.841], [0.0, 0.642, 1.841], [-6.377, 2.599, 1.841], [-6.377, 0.642, 1.841], [0.0, 0.002, 3.682], [0.0, 3.239, 3.682], [-6.377, 0.002, 3.682], [-6.377, 3.239, 3.682], [-3.188, 0.002, 3.682], [-3.188, 3.239, 3.682], [-1.593, 2.599, 4.593], [-1.595, 0.643, 4.606], [-7.967, 2.598, 4.584], [-7.967, 0.643, 4.6], [-4.786, 2.599, 4.587], [-4.787, 0.643, 4.608], [-7.954, 5.192, 6.422], [-1.594, 5.196, 6.435], [-4.796, 5.198, 6.436], [-7.954, 3.239, 6.43], [-4.802, 3.243, 6.435], [-1.592, 3.237, 6.452], [-9.544, 0.637, 7.338], [-3.201, 0.648, 7.351], [-3.212, 2.601, 7.32], [-9.539, 2.591, 7.322], [-6.38, 2.597, 7.36], [-6.383, 0.638, 7.403], [-9.508, 5.183, 9.149], [-3.218, 5.212, 9.175], [-3.239, 3.259, 9.17], [-9.504, 3.228, 9.179], [-6.402, 5.206, 9.242], [-6.391, 3.25, 9.228], [-1.594, 2.604, 9.948], [-1.576, 0.666, 9.969], [-4.809, 2.665, 10.14], [-4.795, 0.691, 10.167], [-7.944, 2.58, 10.158], [-7.986, 0.596, 10.228], [-1.603, 3.309, 11.712], [-1.314, 0.104, 11.761], [-4.9, 3.311, 12.046], [-7.824, 2.761, 12.121], [-4.837, 0.266, 12.252], [-8.058, 0.521, 12.436], [-2.911, 0.646, 12.797], [-3.131, 2.873, 13.028], [-0.069, 3.046, 13.074], [-6.386, 3.014, 13.719], [-1.629, 0.478, 14.512], [-6.357, 0.432, 14.912], [-8.647, 4.406, 15.212], [-4.182, 1.753, 15.37], [-1.64, 3.07, 15.399], [-8.726, 1.792, 16.187], [-4.068, 4.32, 16.252], [-7.176, 4.318, 17.668], [-2.429, 1.648, 17.723], [-0.796, 4.455, 17.727], [-5.698, 1.826, 17.706], [-8.792, 1.792, 19.19], [-4.035, 4.34, 19.186], [-1.616, 3.07, 20.184], [-6.425, 0.45, 20.095], [-8.818, 4.376, 20.216], [-4.01, 1.762, 20.154]]}, "structure_relaxed_in_r2scan": {"lattice_angstrom": [[0.0, 5.194, 0.0], [-9.565, 0.0, 0.0], [-1.946, -0.376, 34.837]], "species": ["Zr", "Zr", "Zr", "Zr", "Zr", "Zr", "Zr", "Zr", "N", "N", "N", "Ga", "Ga", "Zr", "Zr", "Ga", "N", "Ga", "N", "Ga", "N", "Ga", "N", "N", "N", "Ga", "Ga", "Ga", "N", "Ga", "N", "Ga", "N", "Ga", "N", "Ga", "N", "Ga", "N", "Ga", "N", "Ga", "N", "Ga", "N", "Ga", "N", "Ga", "N", "Ga", "N", "Ga", "N", "Ga", "N", "Ga", "N", "Ga", "N", "Ga", "N", "Ga", "N", "Ga", "N", "Ga", "N", "Ga", "N", "Ga", "N", "Ga", "N", "Ga", "N", "Ga", "Ga", "Ga", "N", "N", "N", "N", "N", "Ga", "Ga", "Ga", "N", "Ga", "Ga", "N", "N", "Ga", "N", "Ga", "N", "Ga", "N", "Ga", "N", "N", "Ga", "N", "N", "Zr", "Zr", "N", "Zr", "Zr", "Zr", "Zr", "Ga", "Ga", "Ga", "Ga", "Zr", "Zr", "Zr", "Zr", "Zr", "Zr", "Zr", "Zr", "Ga", "Ga", "Ga", "Ga"], "cartesian_positions_angstrom": [[-4.492, 3.361, -13.827], [-9.283, 0.786, -13.743], [-2.919, 0.684, -12.472], [-6.041, 0.884, -12.377], [-1.332, 3.318, -12.302], [-7.753, 3.396, -12.225], [-4.421, 3.175, -10.849], [-0.156, 0.671, -10.696], [-2.315, 2.021, -10.676], [-6.399, 2.264, -10.644], [-9.36, 3.361, -10.583], [-6.923, 0.507, -9.782], [-3.212, 0.421, -9.8], [-7.677, 3.165, -9.172], [-1.4, 3.244, -9.094], [-0.017, 0.168, -7.57], [-9.533, 3.212, -7.454], [-6.381, 5.234, -7.388], [-3.071, 3.247, -7.424], [-3.179, 5.232, -7.391], [-6.443, 3.244, -7.328], [-4.75, 2.627, -6.553], [-4.785, 0.658, -6.462], [-8.012, 0.641, -6.435], [-1.579, 0.652, -6.421], [-7.981, 2.577, -6.352], [-1.595, 2.577, -6.351], [-4.783, -0.0, -4.618], [-4.774, 3.233, -4.644], [-1.586, 0.008, -4.601], [-1.582, 3.253, -4.569], [-7.983, 0.004, -4.608], [-7.983, 3.249, -4.564], [-6.377, 2.599, -3.682], [-6.377, 0.642, -3.682], [-3.188, 2.599, -3.682], [-3.188, 0.642, -3.682], [0.0, 2.599, -3.682], [0.0, 0.642, -3.682], [-3.188, 0.002, -1.841], [-3.188, 3.239, -1.841], [0.0, 0.002, -1.841], [0.0, 3.239, -1.841], [-6.377, 0.002, -1.841], [-6.377, 3.239, -1.841], [-4.783, 2.599, -0.92], [-4.783, 0.642, -0.92], [-1.594, 2.599, -0.92], [-1.594, 0.642, -0.92], [-7.971, 2.599, -0.92], [-7.971, 0.642, -0.92], [-1.594, 0.002, 0.92], [-1.594, 3.239, 0.92], [-7.971, 0.002, 0.92], [-7.971, 3.239, 0.92], [-4.783, 0.002, 0.92], [-4.783, 3.239, 0.92], [-3.188, 2.599, 1.841], [-3.188, 0.642, 1.841], [0.0, 2.599, 1.841], [0.0, 0.642, 1.841], [-6.377, 2.599, 1.841], [-6.377, 0.642, 1.841], [0.0, 0.002, 3.682], [0.0, 3.239, 3.682], [-6.377, 0.002, 3.682], [-6.377, 3.239, 3.682], [-3.188, 0.002, 3.682], [-3.188, 3.239, 3.682], [-1.594, 2.598, 4.599], [-1.595, 0.642, 4.604], [-7.967, 2.597, 4.59], [-7.967, 0.643, 4.594], [-4.787, 2.598, 4.593], [-4.786, 0.643, 4.603], [-7.954, 5.193, 6.426], [-1.598, 5.196, 6.444], [-4.793, 5.197, 6.441], [-7.955, 3.24, 6.426], [-4.8, 3.242, 6.43], [-1.595, 3.237, 6.446], [-9.544, 0.641, 7.329], [-3.203, 0.646, 7.354], [-3.213, 2.599, 7.335], [-9.542, 2.593, 7.329], [-6.379, 2.596, 7.367], [-6.38, 0.639, 7.388], [-9.51, 5.185, 9.155], [-3.222, 5.202, 9.201], [-3.239, 3.25, 9.168], [-9.513, 3.233, 9.165], [-6.387, 5.199, 9.241], [-6.388, 3.246, 9.213], [-1.594, 2.592, 9.961], [-1.575, 0.655, 9.97], [-4.81, 2.644, 10.154], [-4.803, 0.668, 10.179], [-7.952, 2.591, 10.165], [-7.97, 0.614, 10.205], [-1.618, 3.267, 11.727], [-1.271, 0.098, 11.782], [-4.924, 3.265, 12.038], [-7.865, 3.013, 12.068], [-4.856, 0.307, 12.308], [-8.027, 0.323, 12.388], [-2.893, 0.629, 12.803], [-3.167, 2.907, 13.031], [-0.078, 2.902, 13.041], [-6.42, 2.969, 13.674], [-1.67, 0.385, 14.528], [-6.396, 0.352, 14.893], [-8.696, 4.31, 15.182], [-4.218, 1.682, 15.321], [-1.657, 2.98, 15.402], [-8.772, 1.679, 16.147], [-4.076, 4.256, 16.236], [-7.222, 4.218, 17.654], [-2.475, 1.564, 17.688], [-0.82, 4.398, 17.69], [-5.702, 1.766, 17.682], [-8.836, 1.716, 19.126], [-4.09, 4.278, 19.138], [-1.67, 3.002, 20.091], [-6.482, 0.382, 20.026], [-8.847, 4.31, 20.146], [-4.044, 1.689, 20.076]]}}, {"contact_face": "(112)", "contact_strains_percent": [0.9, -5.0], "area_angstrom2": 49.7, "formula": "Ga63N55Zr21", "electron_barrier_eV": 0.8, "hole_barrier_eV": 2.36, "interface_energy_J_per_m2": -0.34, "rough_electron_barriers_at_the_semiconductors_upper_and_lower_faces_from_the_field_in_its_middle_eV": [0.94, 0.65], "k_mesh": [6, 4, 1], "largest_force_eV_per_angstrom": 0.071, "relaxation_settled": true, "thickest_mixed_layer_angstrom": 2.8, "contact_atoms": 30, "contact_atoms_over_3.6_angstrom_from_the_semiconductors": 10, "structure_from_the_learned_potential": {"lattice_angstrom": [[0.0, 5.194, 0.0], [-9.565, 0.0, 0.0], [-3.183, -1.644, 37.187]], "species": ["Zr", "Zr", "Ga", "Ga", "Zr", "Zr", "Zr", "Zr", "N", "N", "N", "Ga", "Ga", "Ga", "N", "N", "Ga", "Ga", "N", "N", "N", "N", "Ga", "Ga", "Ga", "Ga", "Ga", "N", "N", "Ga", "N", "N", "N", "N", "Ga", "Ga", "Ga", "Ga", "N", "Ga", "N", "Ga", "N", "Ga", "N", "Ga", "N", "Ga", "N", "Ga", "N", "Ga", "N", "Ga", "N", "Ga", "N", "Ga", "N", "Ga", "N", "Ga", "N", "Ga", "N", "Ga", "N", "Ga", "N", "Ga", "N", "Ga", "N", "Ga", "N", "Ga", "N", "Ga", "N", "Ga", "N", "Ga", "N", "Ga", "N", "Ga", "Ga", "Ga", "N", "N", "N", "N", "N", "N", "Ga", "Ga", "Ga", "Ga", "Ga", "Ga", "N", "N", "N", "N", "N", "N", "Ga", "Ga", "Ga", "Ga", "Ga", "N", "N", "N", "Zr", "Zr", "Zr", "Zr", "Ga", "Ga", "N", "Ga", "Zr", "Ga", "Zr", "Ga", "Zr", "Zr", "Zr", "Zr", "Ga", "Ga", "Zr", "Zr", "Zr", "Zr", "Ga", "Ga", "Zr"], "cartesian_positions_angstrom": [[-4.786, 2.412, -15.592], [-0.007, 3.722, -14.803], [-7.032, 2.483, -13.972], [-2.538, 2.483, -13.97], [-6.432, 5.113, -13.455], [-3.138, 5.114, -13.452], [-9.568, 0.927, -12.989], [-4.79, 2.515, -12.197], [-4.786, 0.397, -12.098], [-1.642, 0.149, -11.977], [-7.927, 0.148, -11.974], [-1.368, 3.309, -11.986], [-8.194, 3.307, -11.985], [-4.784, 5.143, -10.166], [-4.783, 3.188, -10.173], [-1.589, 3.244, -10.054], [-1.614, 5.224, -10.028], [-7.952, 5.224, -10.028], [-7.977, 3.244, -10.054], [-3.231, 0.629, -9.21], [-6.336, 0.629, -9.209], [-0.001, 0.654, -9.18], [-3.196, 2.578, -9.198], [-6.37, 2.579, -9.197], [-0.0, 2.599, -9.154], [-3.201, 5.18, -7.342], [-6.364, 5.18, -7.341], [-3.194, 3.225, -7.375], [-6.372, 3.225, -7.374], [-0.0, 5.187, -7.32], [-9.566, 3.236, -7.336], [-7.961, 0.636, -6.446], [-1.605, 0.636, -6.446], [-4.783, 0.635, -6.436], [-4.782, 2.589, -6.431], [-1.601, 2.594, -6.427], [-7.964, 2.594, -6.427], [-4.782, -0.002, -4.585], [-4.783, 3.237, -4.608], [-1.596, 0.0, -4.589], [-1.597, 3.238, -4.604], [-7.968, 0.0, -4.588], [-7.969, 3.238, -4.604], [-6.377, 2.599, -3.682], [-6.377, 0.642, -3.682], [-3.188, 2.599, -3.682], [-3.188, 0.642, -3.682], [0.0, 2.599, -3.682], [0.0, 0.642, -3.682], [-3.188, 0.002, -1.841], [-3.188, 3.239, -1.841], [0.0, 0.002, -1.841], [0.0, 3.239, -1.841], [-6.377, 0.002, -1.841], [-6.377, 3.239, -1.841], [-4.783, 2.599, -0.92], [-4.783, 0.642, -0.92], [-1.594, 2.599, -0.92], [-1.594, 0.642, -0.92], [-7.971, 2.599, -0.92], [-7.971, 0.642, -0.92], [-1.594, 0.002, 0.92], [-1.594, 3.239, 0.92], [-7.971, 0.002, 0.92], [-7.971, 3.239, 0.92], [-4.783, 0.002, 0.92], [-4.783, 3.239, 0.92], [-3.188, 2.599, 1.841], [-3.188, 0.642, 1.841], [0.0, 2.599, 1.841], [0.0, 0.642, 1.841], [-6.377, 2.599, 1.841], [-6.377, 0.642, 1.841], [0.0, 0.002, 3.682], [0.0, 3.239, 3.682], [-6.377, 0.002, 3.682], [-6.377, 3.239, 3.682], [-3.188, 0.002, 3.682], [-3.188, 3.239, 3.682], [-1.593, 2.6, 4.594], [-1.593, 0.644, 4.599], [-7.97, 2.601, 4.594], [-7.971, 0.644, 4.603], [-4.783, 2.6, 4.594], [-4.785, 0.644, 4.599], [-4.787, 5.193, 6.42], [-1.59, 5.193, 6.42], [-7.97, 5.199, 6.427], [-7.97, 3.243, 6.448], [-4.786, 3.237, 6.448], [-1.59, 3.237, 6.448], [-3.189, 0.634, 7.329], [-9.564, 0.647, 7.353], [-6.378, 0.646, 7.355], [-3.188, 2.589, 7.348], [-9.56, 2.604, 7.356], [-6.38, 2.603, 7.358], [-3.188, 5.164, 9.132], [-0.006, 5.209, 9.171], [-6.368, 5.208, 9.173], [-3.187, 3.209, 9.206], [0.001, 3.258, 9.221], [-6.374, 3.258, 9.223], [-1.591, 0.61, 10.072], [-4.784, 0.608, 10.076], [-7.972, 0.741, 10.095], [-1.586, 2.561, 10.126], [-4.786, 2.56, 10.127], [-7.97, 2.731, 10.153], [-1.894, 5.073, 11.873], [-4.474, 5.071, 11.88], [-1.627, 3.128, 11.988], [-4.74, 3.126, 11.99], [-7.967, 3.432, 12.039], [-7.968, 0.397, 12.131], [-3.184, 2.208, 13.1], [-0.006, 3.253, 13.512], [-6.358, 3.255, 13.513], [-0.72, 0.696, 13.894], [-5.641, 0.695, 13.904], [-7.967, 2.812, 14.932], [-3.184, 4.61, 15.095], [-7.969, 0.789, 15.361], [-5.585, 4.656, 16.254], [-1.772, 2.03, 16.242], [-0.786, 4.656, 16.255], [-4.601, 2.032, 16.247], [-7.968, 3.285, 17.0], [-3.188, 4.783, 17.926], [-6.521, 0.808, 18.59], [-0.806, 3.394, 18.576], [-5.567, 3.397, 18.58], [-9.414, 0.804, 18.592], [-3.187, 2.03, 19.325], [-7.974, 3.519, 20.185], [-1.717, 4.727, 20.983], [-5.625, 2.174, 21.019], [-0.751, 2.173, 21.018], [-4.656, 4.727, 20.985]]}, "structure_relaxed_in_r2scan": {"lattice_angstrom": [[0.0, 5.194, 0.0], [-9.565, 0.0, 0.0], [-3.187, -1.781, 37.208]], "species": ["Zr", "Zr", "Ga", "Ga", "Zr", "Zr", "Zr", "Zr", "N", "N", "N", "Ga", "Ga", "Ga", "N", "N", "Ga", "Ga", "N", "N", "N", "N", "Ga", "Ga", "Ga", "Ga", "Ga", "N", "N", "Ga", "N", "N", "N", "N", "Ga", "Ga", "Ga", "Ga", "N", "Ga", "N", "Ga", "N", "Ga", "N", "Ga", "N", "Ga", "N", "Ga", "N", "Ga", "N", "Ga", "N", "Ga", "N", "Ga", "N", "Ga", "N", "Ga", "N", "Ga", "N", "Ga", "N", "Ga", "N", "Ga", "N", "Ga", "N", "Ga", "N", "Ga", "N", "Ga", "N", "Ga", "N", "Ga", "N", "Ga", "N", "Ga", "Ga", "Ga", "N", "N", "N", "N", "N", "N", "Ga", "Ga", "Ga", "Ga", "Ga", "Ga", "N", "N", "N", "N", "N", "N", "Ga", "Ga", "Ga", "Ga", "Ga", "N", "N", "N", "Zr", "Zr", "Zr", "Zr", "Ga", "Ga", "N", "Ga", "Zr", "Ga", "Zr", "Ga", "Zr", "Zr", "Zr", "Zr", "Ga", "Ga", "Zr", "Zr", "Zr", "Zr", "Ga", "Ga", "Zr"], "cartesian_positions_angstrom": [[-4.783, 2.42, -15.538], [-0.001, 3.758, -14.792], [-7.064, 2.479, -13.955], [-2.503, 2.479, -13.955], [-6.416, 5.129, -13.462], [-3.151, 5.129, -13.462], [-9.566, 0.998, -13.018], [-4.784, 2.504, -12.26], [-4.783, 0.406, -12.086], [-1.62, 0.126, -11.985], [-7.947, 0.126, -11.985], [-1.373, 3.316, -11.962], [-8.193, 3.316, -11.962], [-4.783, 5.141, -10.18], [-4.783, 3.19, -10.173], [-1.586, 3.258, -10.019], [-1.61, 5.234, -10.047], [-7.956, 5.234, -10.047], [-7.98, 3.258, -10.019], [-3.228, 0.639, -9.206], [-6.338, 0.639, -9.206], [-0.0, 0.665, -9.169], [-3.204, 2.589, -9.21], [-6.362, 2.589, -9.21], [-0.0, 2.609, -9.148], [-3.201, 5.187, -7.36], [-6.364, 5.187, -7.36], [-3.197, 3.233, -7.361], [-6.369, 3.233, -7.361], [-0.0, 5.194, -7.333], [-9.566, 3.245, -7.313], [-7.96, 0.642, -6.44], [-1.606, 0.642, -6.44], [-4.783, 0.639, -6.434], [-4.783, 2.594, -6.436], [-1.604, 2.599, -6.432], [-7.961, 2.599, -6.432], [-4.783, -0.001, -4.596], [-4.783, 3.238, -4.598], [-1.597, 0.001, -4.598], [-1.597, 3.24, -4.594], [-7.968, 0.001, -4.598], [-7.968, 3.24, -4.594], [-6.377, 2.599, -3.682], [-6.377, 0.642, -3.682], [-3.188, 2.599, -3.682], [-3.188, 0.642, -3.682], [0.0, 2.599, -3.682], [0.0, 0.642, -3.682], [-3.188, 0.002, -1.841], [-3.188, 3.239, -1.841], [0.0, 0.002, -1.841], [0.0, 3.239, -1.841], [-6.377, 0.002, -1.841], [-6.377, 3.239, -1.841], [-4.783, 2.599, -0.92], [-4.783, 0.642, -0.92], [-1.594, 2.599, -0.92], [-1.594, 0.642, -0.92], [-7.971, 2.599, -0.92], [-7.971, 0.642, -0.92], [-1.594, 0.002, 0.92], [-1.594, 3.239, 0.92], [-7.971, 0.002, 0.92], [-7.971, 3.239, 0.92], [-4.783, 0.002, 0.92], [-4.783, 3.239, 0.92], [-3.188, 2.599, 1.841], [-3.188, 0.642, 1.841], [0.0, 2.599, 1.841], [0.0, 0.642, 1.841], [-6.377, 2.599, 1.841], [-6.377, 0.642, 1.841], [0.0, 0.002, 3.682], [0.0, 3.239, 3.682], [-6.377, 0.002, 3.682], [-6.377, 3.239, 3.682], [-3.188, 0.002, 3.682], [-3.188, 3.239, 3.682], [-1.594, 2.598, 4.601], [-1.593, 0.643, 4.589], [-7.971, 2.599, 4.603], [-7.971, 0.643, 4.593], [-4.783, 2.598, 4.601], [-4.784, 0.643, 4.589], [-4.789, 5.194, 6.427], [-1.588, 5.194, 6.427], [-7.971, 5.197, 6.435], [-7.971, 3.24, 6.442], [-4.786, 3.239, 6.438], [-1.591, 3.239, 6.438], [-3.188, 0.644, 7.315], [-9.563, 0.644, 7.345], [-6.379, 0.644, 7.345], [-3.188, 2.597, 7.357], [-9.565, 2.597, 7.363], [-6.377, 2.597, 7.363], [-3.188, 5.188, 9.141], [0.0, 5.199, 9.192], [-6.377, 5.199, 9.192], [-3.188, 3.233, 9.19], [-0.005, 3.25, 9.205], [-6.371, 3.25, 9.205], [-1.593, 0.634, 10.058], [-4.783, 0.634, 10.057], [-7.971, 0.668, 10.094], [-1.596, 2.584, 10.14], [-4.78, 2.584, 10.14], [-7.971, 2.673, 10.11], [-1.884, 5.125, 11.886], [-4.492, 5.125, 11.885], [-1.648, 3.185, 11.975], [-4.728, 3.185, 11.975], [-7.971, 2.931, 12.069], [-7.97, 0.746, 12.216], [-3.188, 2.268, 13.127], [-0.0, 3.321, 13.51], [-6.375, 3.321, 13.509], [-0.776, 0.77, 13.906], [-5.601, 0.77, 13.906], [-7.971, 2.822, 14.994], [-3.188, 4.61, 15.135], [-7.97, 0.742, 15.294], [-5.595, 4.741, 16.27], [-1.75, 2.112, 16.266], [-0.78, 4.741, 16.27], [-4.626, 2.112, 16.266], [-7.97, 3.263, 17.003], [-3.188, 4.839, 17.928], [-6.512, 0.814, 18.65], [-0.818, 3.402, 18.597], [-5.557, 3.402, 18.597], [-9.429, 0.815, 18.65], [-3.188, 2.009, 19.354], [-7.97, 3.457, 20.157], [-1.742, 4.628, 21.012], [-5.648, 2.082, 21.062], [-0.727, 2.082, 21.062], [-4.633, 4.628, 21.011]]}}, {"contact_face": "(110)", "contact_strains_percent": [0.9, -4.4], "area_angstrom2": 49.7, "formula": "Ga59N47Zr27", "electron_barrier_eV": 1.1, "hole_barrier_eV": 2.05, "interface_energy_J_per_m2": 0.2, "rough_electron_barriers_at_the_semiconductors_upper_and_lower_faces_from_the_field_in_its_middle_eV": [1.31, 0.89], "k_mesh": [6, 4, 1], "largest_force_eV_per_angstrom": 0.175, "relaxation_settled": true, "thickest_mixed_layer_angstrom": 1.8, "contact_atoms": 39, "contact_atoms_over_3.6_angstrom_from_the_semiconductors": 18, "structure_from_the_learned_potential": {"lattice_angstrom": [[0.0, 5.194, 0.0], [-9.565, 0.0, 0.0], [1.192, -0.001, 38.004]], "species": ["Ga", "Ga", "Ga", "Ga", "Zr", "Ga", "Zr", "Zr", "Zr", "Zr", "N", "N", "Ga", "Ga", "N", "N", "Ga", "Ga", "N", "N", "Ga", "Ga", "N", "N", "Ga", "N", "Ga", "N", "Ga", "N", "Ga", "Ga", "N", "N", "N", "N", "Ga", "Ga", "Ga", "Ga", "N", "Ga", "N", "Ga", "N", "Ga", "N", "Ga", "N", "Ga", "N", "Ga", "N", "Ga", "N", "Ga", "N", "Ga", "N", "Ga", "N", "Ga", "N", "Ga", "N", "Ga", "N", "Ga", "N", "Ga", "N", "Ga", "N", "Ga", "N", "Ga", "N", "Ga", "N", "Ga", "N", "Ga", "N", "Ga", "N", "Ga", "N", "Ga", "Ga", "N", "Ga", "N", "N", "N", "N", "Ga", "Ga", "N", "Ga", "Ga", "Zr", "N", "Zr", "Zr", "Zr", "N", "Ga", "Zr", "Zr", "Ga", "Ga", "Ga", "Ga", "Zr", "Zr", "Zr", "Zr", "Zr", "Zr", "Zr", "Zr", "Ga", "Ga", "Ga", "Ga", "Zr", "Zr", "Zr", "Zr", "Zr", "Zr", "Zr", "Zr"], "cartesian_positions_angstrom": [[-7.238, 4.197, -15.544], [-2.275, 1.599, -15.368], [-7.244, 1.546, -15.387], [-2.234, 4.198, -15.294], [-4.695, 2.894, -14.685], [-8.826, 3.133, -13.9], [-0.038, 0.489, -13.626], [-3.356, 0.355, -13.092], [-6.454, 5.085, -12.968], [-1.644, 2.907, -12.403], [-1.536, 0.675, -12.067], [-8.048, 0.641, -11.942], [-4.799, 2.691, -11.913], [-7.697, 2.56, -11.852], [-4.921, 0.625, -11.79], [-1.591, 3.254, -10.271], [-1.576, 5.234, -10.186], [-7.999, 5.18, -10.093], [-7.957, 3.223, -10.064], [-4.787, 3.225, -10.039], [-4.8, 5.175, -9.988], [-0.031, 2.593, -9.234], [-0.025, 0.638, -9.212], [-3.153, 0.638, -9.212], [-3.151, 2.596, -9.22], [-6.414, 0.622, -9.146], [-6.372, 2.571, -9.117], [-0.01, 3.229, -7.395], [-0.012, 5.187, -7.354], [-3.172, 3.231, -7.384], [-3.169, 5.189, -7.35], [-6.391, 5.182, -7.305], [-6.378, 3.231, -7.315], [-4.772, 0.634, -6.445], [-1.591, 0.639, -6.436], [-7.993, 0.635, -6.432], [-1.59, 2.594, -6.437], [-7.988, 2.59, -6.43], [-4.765, 2.592, -6.43], [-4.779, -0.0, -4.591], [-4.778, 3.238, -4.603], [-1.593, 0.0, -4.589], [-1.594, 3.238, -4.608], [-7.975, -0.001, -4.585], [-7.976, 3.238, -4.603], [-6.377, 2.599, -3.682], [-6.377, 0.642, -3.682], [-3.188, 2.599, -3.682], [-3.188, 0.642, -3.682], [0.0, 2.599, -3.682], [0.0, 0.642, -3.682], [-3.188, 0.002, -1.841], [-3.188, 3.239, -1.841], [0.0, 0.002, -1.841], [0.0, 3.239, -1.841], [-6.377, 0.002, -1.841], [-6.377, 3.239, -1.841], [-4.783, 2.599, -0.92], [-4.783, 0.642, -0.92], [-1.594, 2.599, -0.92], [-1.594, 0.642, -0.92], [-7.971, 2.599, -0.92], [-7.971, 0.642, -0.92], [-1.594, 0.002, 0.92], [-1.594, 3.239, 0.92], [-7.971, 0.002, 0.92], [-7.971, 3.239, 0.92], [-4.783, 0.002, 0.92], [-4.783, 3.239, 0.92], [-3.188, 2.599, 1.841], [-3.188, 0.642, 1.841], [0.0, 2.599, 1.841], [0.0, 0.642, 1.841], [-6.377, 2.599, 1.841], [-6.377, 0.642, 1.841], [0.0, 0.002, 3.682], [0.0, 3.239, 3.682], [-6.377, 0.002, 3.682], [-6.377, 3.239, 3.682], [-3.188, 0.002, 3.682], [-3.188, 3.239, 3.682], [-1.589, 2.606, 4.616], [-1.575, 0.645, 4.608], [-7.975, 2.607, 4.628], [-7.983, 0.642, 4.626], [-4.782, 2.599, 4.572], [-4.792, 0.659, 4.534], [-4.822, 5.196, 6.314], [-1.55, 5.211, 6.429], [-4.783, 3.261, 6.389], [-8.007, 5.207, 6.454], [-1.553, 3.261, 6.496], [-7.995, 3.249, 6.517], [-3.211, 0.693, 7.113], [-6.389, 0.687, 7.269], [-3.208, 2.673, 7.408], [-6.343, 2.665, 7.459], [-9.562, 0.664, 7.507], [-9.556, 2.654, 7.515], [-6.207, 4.96, 8.951], [-3.37, 0.33, 9.108], [-0.035, 3.232, 9.494], [-0.09, 0.177, 9.583], [-5.187, 2.769, 10.369], [-1.999, 2.823, 10.405], [-3.646, 4.058, 10.636], [-7.279, 0.426, 11.051], [-8.422, 2.968, 11.461], [-3.557, 0.291, 12.115], [-1.072, 1.583, 12.733], [-1.074, 4.16, 12.822], [-6.072, 4.131, 12.869], [-6.002, 1.628, 12.879], [-3.562, 2.852, 13.788], [-8.373, 0.285, 13.778], [-2.066, 0.28, 15.217], [-6.922, 2.878, 15.299], [-0.255, 2.865, 15.288], [-5.065, 0.268, 15.226], [-8.374, 0.281, 16.767], [-3.574, 2.874, 16.743], [-1.217, 1.574, 17.717], [-5.943, 4.174, 17.705], [-1.214, 4.178, 17.708], [-5.942, 1.571, 17.689], [-3.573, 0.276, 18.71], [-8.374, 2.872, 18.593], [-2.053, 2.892, 20.233], [-6.909, 0.292, 20.084], [-0.266, 0.276, 20.146], [-5.075, 2.843, 20.185], [-8.379, 2.852, 21.486], [-3.579, 0.295, 21.763]]}, "structure_relaxed_in_r2scan": {"lattice_angstrom": [[0.0, 5.194, 0.0], [-9.565, 0.0, 0.0], [1.337, 0.119, 37.779]], "species": ["Ga", "Ga", "Ga", "Ga", "Zr", "Ga", "Zr", "Zr", "Zr", "Zr", "N", "N", "Ga", "Ga", "N", "N", "Ga", "Ga", "N", "N", "Ga", "Ga", "N", "N", "Ga", "N", "Ga", "N", "Ga", "N", "Ga", "Ga", "N", "N", "N", "N", "Ga", "Ga", "Ga", "Ga", "N", "Ga", "N", "Ga", "N", "Ga", "N", "Ga", "N", "Ga", "N", "Ga", "N", "Ga", "N", "Ga", "N", "Ga", "N", "Ga", "N", "Ga", "N", "Ga", "N", "Ga", "N", "Ga", "N", "Ga", "N", "Ga", "N", "Ga", "N", "Ga", "N", "Ga", "N", "Ga", "N", "Ga", "N", "Ga", "N", "Ga", "N", "Ga", "Ga", "N", "Ga", "N", "N", "N", "N", "Ga", "Ga", "N", "Ga", "Ga", "Zr", "N", "Zr", "Zr", "Zr", "N", "Ga", "Zr", "Zr", "Ga", "Ga", "Ga", "Ga", "Zr", "Zr", "Zr", "Zr", "Zr", "Zr", "Zr", "Zr", "Ga", "Ga", "Ga", "Ga", "Zr", "Zr", "Zr", "Zr", "Zr", "Zr", "Zr", "Zr"], "cartesian_positions_angstrom": [[-7.278, 4.28, -15.545], [-2.317, 1.66, -15.316], [-7.308, 1.609, -15.395], [-2.325, 4.271, -15.306], [-4.774, 2.944, -14.649], [-8.817, 3.181, -13.915], [-0.079, 0.538, -13.603], [-3.369, 0.375, -13.057], [-6.457, 5.269, -13.014], [-1.645, 3.014, -12.474], [-1.529, 0.437, -12.089], [-8.072, 0.676, -11.929], [-4.737, 2.755, -11.908], [-7.727, 2.612, -11.873], [-4.938, 0.684, -11.761], [-1.591, 3.228, -10.258], [-1.582, 5.198, -10.177], [-7.993, 5.201, -10.103], [-7.949, 3.247, -10.066], [-4.784, 3.255, -10.024], [-4.805, 5.199, -9.982], [-0.028, 2.592, -9.251], [-0.026, 0.639, -9.209], [-3.152, 0.642, -9.198], [-3.145, 2.599, -9.225], [-6.419, 0.646, -9.134], [-6.371, 2.593, -9.128], [-0.009, 3.234, -7.395], [-0.012, 5.191, -7.362], [-3.172, 3.238, -7.374], [-3.17, 5.194, -7.35], [-6.394, 5.196, -7.308], [-6.378, 3.246, -7.313], [-4.773, 0.641, -6.438], [-1.59, 0.645, -6.433], [-7.994, 0.643, -6.426], [-1.589, 2.599, -6.442], [-7.988, 2.597, -6.437], [-4.767, 2.598, -6.436], [-4.779, 0.0, -4.594], [-4.778, 3.238, -4.601], [-1.593, 0.0, -4.594], [-1.592, 3.238, -4.605], [-7.978, -0.001, -4.589], [-7.976, 3.238, -4.602], [-6.377, 2.599, -3.682], [-6.377, 0.642, -3.682], [-3.188, 2.599, -3.682], [-3.188, 0.642, -3.682], [0.0, 2.599, -3.682], [0.0, 0.642, -3.682], [-3.188, 0.002, -1.841], [-3.188, 3.239, -1.841], [0.0, 0.002, -1.841], [0.0, 3.239, -1.841], [-6.377, 0.002, -1.841], [-6.377, 3.239, -1.841], [-4.783, 2.599, -0.92], [-4.783, 0.642, -0.92], [-1.594, 2.599, -0.92], [-1.594, 0.642, -0.92], [-7.971, 2.599, -0.92], [-7.971, 0.642, -0.92], [-1.594, 0.002, 0.92], [-1.594, 3.239, 0.92], [-7.971, 0.002, 0.92], [-7.971, 3.239, 0.92], [-4.783, 0.002, 0.92], [-4.783, 3.239, 0.92], [-3.188, 2.599, 1.841], [-3.188, 0.642, 1.841], [0.0, 2.599, 1.841], [0.0, 0.642, 1.841], [-6.377, 2.599, 1.841], [-6.377, 0.642, 1.841], [0.0, 0.002, 3.682], [0.0, 3.239, 3.682], [-6.377, 0.002, 3.682], [-6.377, 3.239, 3.682], [-3.188, 0.002, 3.682], [-3.188, 3.239, 3.682], [-1.592, 2.601, 4.631], [-1.58, 0.642, 4.604], [-7.973, 2.606, 4.628], [-7.985, 0.647, 4.604], [-4.78, 2.6, 4.591], [-4.786, 0.658, 4.529], [-4.807, 5.202, 6.326], [-1.558, 5.196, 6.441], [-4.777, 3.262, 6.393], [-8.004, 5.21, 6.445], [-1.568, 3.245, 6.488], [-7.987, 3.256, 6.488], [-3.207, 0.687, 7.172], [-6.393, 0.704, 7.225], [-3.219, 2.692, 7.48], [-6.355, 2.672, 7.456], [-9.56, 0.651, 7.482], [-9.55, 2.646, 7.478], [-6.115, 5.031, 8.918], [-3.3, 0.267, 9.158], [0.05, 3.158, 9.429], [-0.136, 0.282, 9.573], [-5.124, 2.829, 10.241], [-1.911, 2.951, 10.331], [-3.61, 3.988, 10.962], [-7.259, 0.496, 10.997], [-8.347, 3.078, 11.227], [-3.475, 0.519, 12.066], [-0.997, 1.78, 12.653], [-0.911, 4.362, 12.661], [-6.054, 4.305, 12.787], [-5.934, 1.804, 12.751], [-3.48, 3.102, 13.438], [-8.295, 0.509, 13.721], [-1.963, 0.473, 15.05], [-6.83, 3.05, 15.181], [-0.173, 3.078, 15.16], [-4.975, 0.451, 15.083], [-8.282, 0.485, 16.626], [-3.49, 3.076, 16.556], [-1.15, 1.775, 17.535], [-5.853, 4.367, 17.516], [-1.134, 4.379, 17.537], [-5.843, 1.768, 17.512], [-3.495, 0.467, 18.516], [-8.286, 3.077, 18.434], [-1.961, 3.098, 20.024], [-6.819, 0.49, 19.858], [-0.201, 0.478, 19.953], [-4.993, 3.044, 19.961], [-8.303, 3.082, 21.27], [-3.491, 0.47, 21.58]]}}], "notes_on_the_results": {"notes": ["in cell 1 one or more of the contact's atoms have at least four N neighbours, as in their nitride, which the mixed layer's thickness can miss; the barrier is that of this reacted interface", "in all of its cells the two crystals have mixed, so the interface isn't abrupt: the barrier there is that of the mixed layer found, and not of the contact's own crystal and face, and the interface energy includes the heat of that reaction, as far as this thin cell and short search let it go", "the search could add or remove atoms at the chemical potentials given, as if from a reservoir, and the interface energy includes what that gained; had the two crystals been their only source, with pure elements left over, the same cells would give 0.11 J/m², or less if those elements reacted in turn"]}, "run_times": ["structure search with the learned potential PET-MAD, 4 runs (93 to 139 atoms): 320 to 655 s each on 16 vCPUs (AMD EPYC, Intel Xeon).", "r²SCAN relaxation in our DFT code, 3 runs (126 to 139 atoms): 262 to 752 s each on 16 vCPUs (AMD EPYC, Intel Xeon).", "r²SCAN single point in our DFT code (126 atoms): 1,360 s on 16 vCPUs (Intel Xeon).", "r²SCAN single point in our DFT code, 2 runs (133 to 139 atoms): 183 to 189 s each on 16 vCPUs (AMD EPYC)."]}